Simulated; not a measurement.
{"formula": "Tl2RhF8", "space_group": "C2/m", "property": "Bader charges", "method": {"name": "r²SCAN, with Bader's analysis of the density", "program": "our DFT code", "known_error": "In our tests on over 100 crystals, our DFT code's and VASP's mean charges of an element differed by 0.01 e in the median, and by about 0.3 e at most, in perchlorates, where our DFT code's match a calculation with all the electrons."}, "notes": ["A Bader charge is not an oxidation state: in a salt it's usually smaller, and in an alloy it also counts how the atoms share the space.", "Our own script averages the atoms' charges, and gives any maximum of the density on a bond between two like atoms of a non-metal or metalloid to those atoms.", "Electrons between the atoms, as in an electride, count as an atom's unless the density has a maximum there.", "The values leave out spin–orbit coupling."], "caution": "The crystal's structure or ground state is in some doubt; see the notes after the results.", "structure": {"cell": {"a": 9.56, "b": 7.289, "c": 4.619, "beta": 109.17}, "sites": [["Tl", "4i", 0.3346, 0, 0.6368], ["Rh", "2a", 0, 0, 0], ["F", "4i", 0.1207, 0, 0.7307], ["F", "4i", 0.4143, 0, 0.1966], ["F", "8j", 0.1438, 0.1806, 0.251]], "relaxed_in": "r²SCAN", "starting_structure": "a calculated one from the Alexandria database"}, "values": {"mean_charges_e": {"Tl": 1.72, "Rh": 1.74, "F": -0.65}, "mean_basin_volumes_Å3": {"Tl": 16.4, "Rh": 11.8, "F": 13.4}}, "ground_state": {"method": "r²SCAN", "program": "our DFT code", "energy_above_hull_meV_per_atom": 70, "magnetic_order": "none"}, "notes_on_the_results": {"notes": ["The remaining notes are on the crystal's structure and ground state.", "In our runs, under 1% of the halogen-rich crystals that began from a measured structure were metals without moments. So the real crystal may distort, split its valences or take moments, and have a gap, though HSE06 seldom opened one in such a metal's own structure."]}, "run_times": {"this_property": ["Our DFT code, r²SCAN single point with Bader charges (11 atoms, 660 k-points): 6 s on 16 vCPUs (AMD EPYC)."]}}